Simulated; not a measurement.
{"formula": "RhAsTe", "space_group": "P2_13", "property": "phonon spectrum", "method": {"name": "harmonic phonons by finite displacements in r²SCAN", "program": "The DFT code for the forces and phonopy 4.13 for the interpolation, with our own scripts for the force constants and sums", "known_error": "In our tests of r²SCAN on insulators without moments, the highest optical frequency at Γ, without any longitudinal shift, was typically 1.3% from the measured one (91 crystals) and the entropy at 298 K 1.2% (62), with nine in ten within about 6 and 4%, but one soft polar mode was 30% too low."}, "notes": ["The force constants are from frozen waves at 4 distinct wavevectors, on a superlattice that is at least 12 Å across.", "The LO–TO splitting is from Born charges and ε∞ found by perturbation theory with r²SCAN.", "The optical frequencies at Γ are without the shift of the longitudinal modes.", "The sums over the modes are given whether or not the crystal survives to each temperature, and leave out anharmonicity and thermal expansion.", "An instability between the calculated wavevectors could be missed, as could a weak one to a uniform strain.", "The Debye temperature is that of a Debye spectrum with the same mean frequency, and can lie far from the usual one, which rests on the sound waves.", "The dispersion's lines are in the reciprocal axes of the conventional cell, and run from Γ up to the wave that doubles the primitive cell. A point with * is interpolated, which is least sure for the lowest branches, and can make a real mode imaginary. At ζ = 0 the longitudinal modes have their shift for that direction.", "The values leave out spin–orbit coupling."], "caution": "The crystal's structure or ground state is in some doubt; see the notes after the results.", "structure": {"cell": {"a": 6.204}, "sites": [["Rh", "4a", 0.2608, 0.2608, 0.2608], ["As", "4a", 0.8721, 0.8721, 0.8721], ["Te", "4a", 0.6281, 0.6281, 0.6281]], "relaxed_in": "r²SCAN", "starting_structure": "a calculated one from the Alexandria database"}, "values": {"has_imaginary_modes": false, "highest_frequency_cm-1": 264, "optical_frequencies_at_gamma_cm-1": [105, 110, 110, 110, 126, 126, 160, 160, 160, 173, 173, 178, 178, 178, 185, 190, 190, 190, 206, 206, 206, 217, 217, 217, 221, 226, 226, 238, 238, 238, 245, 245, 245], "highest_longitudinal_frequency_at_gamma_cm-1": 264, "frequencies_at_zone_boundary_cm-1": {"X": [72, 72, 74, 74, 128, 128, 132, 132, 138, 138, 142, 142, 156, 156, 162, 162, 180, 180, 200, 200, 204, 204, 213, 213, 217, 217, 225, 225, 226, 226, 239, 239, 244, 244, 249, 249], "M": [99, 99, 101, 101, 118, 118, 120, 120, 130, 130, 140, 140, 163, 163, 168, 168, 174, 174, 184, 184, 210, 210, 212, 212, 221, 221, 229, 229, 233, 233, 236, 236, 245, 245, 253, 253], "R": [111, 111, 111, 111, 119, 119, 119, 119, 126, 126, 126, 126, 166, 166, 166, 166, 191, 191, 191, 191, 197, 197, 197, 197, 231, 231, 231, 231, 232, 232, 232, 232, 254, 254, 254, 254]}, "dispersion_cm-1": {"(ζ, 0, 0)": {"ζ = 0": [0, 0, 0, 105, 110, 110, 110, 126, 126, 160, 160, 161, 173, 173, 178, 178, 180, 185, 190, 190, 190, 206, 206, 206, 217, 217, 217, 221, 226, 226, 238, 238, 238, 245, 245, 264], "ζ = 1/4*": [38, 40, 73, 100, 101, 117, 122, 124, 132, 148, 151, 156, 163, 169, 172, 176, 178, 182, 192, 196, 198, 207, 209, 210, 216, 218, 222, 222, 226, 230, 232, 241, 242, 244, 245, 259], "ζ = 1/2": [72, 72, 74, 74, 128, 128, 132, 132, 138, 138, 142, 142, 156, 156, 162, 162, 180, 180, 200, 200, 204, 204, 213, 213, 217, 217, 225, 225, 226, 226, 239, 239, 244, 244, 249, 249]}, "(ζ, ζ, 0)": {"ζ = 0": [0, 0, 0, 105, 110, 110, 110, 126, 126, 160, 160, 161, 173, 173, 178, 178, 180, 185, 190, 190, 190, 206, 206, 206, 217, 217, 217, 221, 226, 226, 238, 238, 238, 245, 245, 264], "ζ = 1/4*": [55, 64, 92, 102, 108, 114, 121, 124, 135, 141, 143, 147, 159, 164, 169, 175, 179, 182, 187, 199, 205, 205, 208, 212, 218, 219, 220, 226, 227, 233, 235, 240, 241, 244, 247, 258], "ζ = 1/2": [99, 99, 101, 101, 118, 118, 120, 120, 130, 130, 140, 140, 163, 163, 168, 168, 174, 174, 184, 184, 210, 210, 212, 212, 221, 221, 229, 229, 233, 233, 236, 236, 245, 245, 253, 253]}, "(ζ, ζ, ζ)": {"ζ = 0": [0, 0, 0, 105, 110, 110, 110, 126, 126, 160, 160, 161, 173, 173, 178, 178, 180, 185, 190, 190, 190, 206, 206, 206, 217, 217, 217, 221, 226, 226, 238, 238, 238, 245, 245, 264], "ζ = 1/4*": [72, 73, 102, 106, 115, 116, 124, 124, 132, 137, 138, 138, 158, 162, 165, 175, 176, 184, 190, 194, 202, 209, 209, 212, 219, 220, 224, 226, 230, 235, 236, 239, 241, 245, 249, 258], "ζ = 1/2": [111, 111, 111, 111, 119, 119, 119, 119, 126, 126, 126, 126, 166, 166, 166, 166, 191, 191, 191, 191, 197, 197, 197, 197, 231, 231, 231, 231, 232, 232, 232, 232, 254, 254, 254, 254]}}, "density_of_states": {"bin_width_cm-1": 20, "percent_of_modes": [0, 0, 1, 2, 5, 7, 14, 6, 13, 7, 14, 18, 11, 0]}, "mean_frequency_cm-1": 179, "mean_frequency_by_element_cm-1": {"Rh": 186, "As": 195, "Te": 155}, "debye_temperature_of_the_mean_frequency_K": 343, "widest_gap_cm-1": 0, "zero_point_energy_meV_per_atom": 33.2, "vibrational_free_energy_meV_per_atom": {"50 K": 33, "100 K": 30, "200 K": 14, "298 K": -13, "600 K": -139, "1000 K": -365}, "vibrational_entropy_J_per_K_mol_atoms": {"50 K": 2.0, "100 K": 8.9, "200 K": 21.8, "298 K": 30.8, "600 K": 47.7, "1000 K": 60.3}, "isochoric_heat_capacity_J_per_K_mol_atoms": {"50 K": 5.3, "100 K": 14.8, "200 K": 21.6, "298 K": 23.3, "600 K": 24.5, "1000 K": 24.8}, "isochoric_specific_heat_at_298_K_J_per_g_K": 0.229, "mean_on_site_force_constant_N_per_m": {"Rh": 225, "As": 180, "Te": 198}, "rms_displacement_along_one_axis_at_298_K_Å": {"Rh": 0.058, "As": 0.064, "Te": 0.061}, "rms_displacement_along_one_axis_at_0_K_Å": {"Rh": 0.032, "As": 0.036, "Te": 0.031}}, "ground_state": {"method": "r²SCAN", "program": "dft", "energy_above_hull_meV_per_atom": 8, "magnetic_order": "none"}, "notes_on_the_results": {"notes": ["The zone's boundary is listed only where a wave doubles the cell. The softest mode there has 46% of its kinetic energy on Te, 30% on Rh and 24% on As, and moves the atoms mostly across the wavevector.", "The spectrum has no gap wider than 6 cm⁻¹.", "The remaining notes are on the crystal's structure and ground state.", "The crystal lies 8 meV per atom above another structure of this formula, one built by analogy in space group Pbca.", "Without spin–orbit coupling, a narrow gap in r²SCAN of a compound of Sb, Te, Hg or Tl can be too wide as well as too narrow."]}, "run_times": {"this_property": ["r²SCAN single point (12 atoms, 256 k-points): 20 s on 4 vCPUs (AMD EPYC).", "r²SCAN single point, 28 runs: from 19 s (12 atoms, 256 k-points) to 83 s (24 atoms, 128 k-points) on 16 vCPUs, summing to 25 min.", "r²SCAN DFPT permittivity and Born charges with their ground state (12 atoms, 5×5×5 k-mesh, further k-points of its own for the field's response): 32 s on 16 vCPUs (AMD EPYC).", "phonopy, phonon spectrum and thermal properties from given force constants (12 atoms): 2 s on 4 vCPUs (AMD EPYC).", "phonopy, phonon density of states from given force constants (12 atoms): 2 s on 4 vCPUs (AMD EPYC).", "phonopy, phonon dispersion from given force constants (12 atoms): 1 s on 4 vCPUs (AMD EPYC).", "Together these used 6.9 vCPU-hours."]}}